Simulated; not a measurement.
{"formula": "Bi2I4O13", "space_group": "P2_12_12_1", "property": "relaxed structure and ground state", "method": {"name": "r²SCAN0", "program": "dft", "in_general": "The crystal is relaxed with density functional theory in a plane-wave PAW code, using r²SCAN0, a hybrid of r²SCAN with a quarter of exact exchange, with spin. DFT starts from a learned potential's guess (PET-MAD or PET-OMat) where that lies near the starting structure, and from the starting structure too where the guess goes far. A few collinear magnetic orders are tried wherever a moment survives, and the relaxation keeps the starting symmetry unless such an order lowers it. All this is at 0 K, for perfectly ordered crystals, without zero-point energy, spin–orbit coupling, a Hubbard U or long-range dispersion forces. Here r²SCAN relaxes each crystal first and searches its magnetic orders. r²SCAN0 then relaxes it again on a coarser k-mesh, and its energy is corrected to the usual mesh by the change that r²SCAN shows between the two. In HSE06, where we tested it, that leaves an error of about 2 meV per atom in an insulator, and up to 20 in a metal. Where both functionals give a crystal no moments and a gap of over 0.15 eV, and r²SCAN shows that the coarser mesh displaces its structure, that is corrected in the same way.", "caveats": ["Spin–orbit coupling, which is left out, may narrow this gap. In our tests on 266 insulators with bismuth, pooled over methods from PBE and r²SCAN to hybrids and G₀W₀, it took 0.45 eV off the gap in the median, and up to 1.7."]}, "values": {"volume_Å3_per_atom": 15.67, "density_g_per_cm3": 6.32, "formation_energy_eV_per_atom": -0.5, "band_gap_eV": 5.7, "least_direct_gap_eV": 5.72, "magnetic_order": "none"}, "structure": {"cell": {"a": 5.751, "b": 12.33, "c": 16.8}, "sites": [["Bi", "4a", 0.2119, 0.1559, 0.1736], ["Bi", "4a", 0.2273, 0.5148, 0.2037], ["I", "4a", 0.0635, 0.1413, 0.9688], ["I", "4a", 0.1168, 0.5476, 0.9275], ["I", "4a", 0.18, 0.8292, 0.2365], ["I", "4a", 0.2352, 0.8328, 0.9104], ["O", "4a", 0.0291, 0.072, 0.3965], ["O", "4a", 0.0314, 0.5089, 0.5588], ["O", "4a", 0.0349, 0.6337, 0.4271], ["O", "4a", 0.0607, 0.1653, 0.5581], ["O", "4a", 0.086, 0.5341, 0.821], ["O", "4a", 0.0928, 0.9448, 0.5509], ["O", "4a", 0.089, 0.3303, 0.2042], ["O", "4a", 0.0901, 0.8459, 0.8154], ["O", "4a", 0.1071, 0.2897, 0.3907], ["O", "4a", 0.0935, 0.982, 0.2253], ["O", "4a", 0.1132, 0.1541, 0.8142], ["O", "4a", 0.1272, 0.6676, 0.2627], ["O", "4a", 0.1876, 0.716, 0.5616]], "relaxed_in": "r²SCAN0", "starting_structure": "a measured one from the Crystallography Open Database", "before_relaxation": {"space_group": "P2_12_12_1", "cell": {"a": 5.683, "b": 12.394, "c": 16.849}, "sites": [["Bi", "4a", 0.216, 0.1559, 0.175], ["Bi", "4a", 0.2277, 0.5123, 0.2027], ["I", "4a", 0.0604, 0.1405, 0.97], ["I", "4a", 0.1202, 0.547, 0.9276], ["I", "4a", 0.1887, 0.8279, 0.2353], ["I", "4a", 0.236, 0.8325, 0.9115], ["O", "4a", 0.0286, 0.0683, 0.3987], ["O", "4a", 0.0369, 0.5066, 0.5579], ["O", "4a", 0.0416, 0.632, 0.4238], ["O", "4a", 0.0634, 0.1642, 0.5576], ["O", "4a", 0.0818, 0.537, 0.8196], ["O", "4a", 0.0861, 0.9418, 0.5498], ["O", "4a", 0.0867, 0.3312, 0.2025], ["O", "4a", 0.0867, 0.8439, 0.8164], ["O", "4a", 0.0963, 0.2881, 0.3918], ["O", "4a", 0.0968, 0.9816, 0.2249], ["O", "4a", 0.1012, 0.1552, 0.8149], ["O", "4a", 0.1296, 0.6646, 0.2623], ["O", "4a", 0.1964, 0.7158, 0.5593]]}}, "measured": ["Measured at 163 K: a = 5.683 Å, b = 12.394 Å and c = 16.849 Å (Cao et al., Inorganic Chemistry, 2011; COD 4327180). The relaxed volume is 0.4% larger. In the measured cell, the relaxed fractional coordinates put every atom within 0.08 Å of its measured place."], "notes_on_the_results": {"notes": ["Relaxed Bi₂I₄O₁₃: space group P2_12_12_1, 76 atoms in the primitive cell, 15.67 Å³ per atom, 6.32 g/cm³", "Neighbours: Bi1 has 7 O at 2.23 to 2.66 Å [1 more O at 3.18 Å]. Bi2 has 7 O (5 at 2.21 to 2.41 and 2 at 2.72 to 2.82 Å) [1 more O at 3.06 Å]. I1, I2 and I4 have 3 O at 1.78 to 1.84 Å [IO₃ trigonal pyramid]. I3 has 4 O at 1.78 to 2.06 Å. O1, O3 and O5 have 1 I at 1.81 to 1.84 Å and 1 Bi at 2.23 to 2.35 Å (I–O–Bi 121 to 145°). O2, O6 and O13 have 1 I at 1.78 to 1.79 Å and 1 Bi at 2.52 to 2.82 Å (I–O–Bi 117 to 136°). O4, O9 and O11 have 1 I at 1.78 to 1.79 Å. O7 and O10 have 1 I at 1.84 to 1.96 Å and 2 Bi at 2.23 to 2.41 Å. O8 has 1 I at 1.81 Å and 2 Bi at 2.64 and 2.72 Å. O12 has 1 I at 2.06 Å and 2 Bi at 2.21 and 2.23 Å. The shortest Bi–Bi distance is 3.69 Å.", "Formation energy: −0.500 eV per atom, from rhombohedral Bi (space group R-3m), solid I₂ (space group Cmce) and O₂ molecules.", "Magnetism: no moments.", "r²SCAN had relaxed the crystal to 15.92 Å³ per atom.", "Band gap (r²SCAN0): 5.70 eV, indirect, from the zone-boundary point k = (0.5, 0, 0.5) to Γ. The least direct gap is 5.72 eV, at Γ. Spin–orbit coupling, which is left out, may narrow this gap. In our tests on 266 insulators with bismuth, pooled over methods from PBE and r²SCAN to hybrids and G₀W₀, it took 0.45 eV off the gap in the median, and up to 1.7. On this structure r²SCAN's gap is 3.87 eV, and direct. Here k is in the reciprocal axes of the conventional cell."]}, "run_times": {"this_calculation": ["The learned potential PET-MAD, first guess at the structure, which DFT may not use (76 atoms): 23 s on 4 vCPUs (AMD EPYC).", "r²SCAN single point, 3 runs (76 atoms): from 40 s (8 k-points, spin-polarised) to 82 s (40 k-points) on 16 vCPUs, summing to 3.2 min.", "r²SCAN single point (76 atoms, 4 k-points): 31 s on 4 vCPUs (AMD EPYC).", "r²SCAN relaxation (76 atoms, 8 k-points, 11 steps): 4.5 min on 16 vCPUs (AMD EPYC).", "r²SCAN0 relaxation (76 atoms, 4 k-points, 9 steps): 10 min on 32 vCPUs (Intel Xeon).", "r²SCAN single point with band energies, 2 runs (76 atoms, 8 k-points): 41 s (bands at 14 k-points) and 75 s (bands at 26 k-points) on 16 vCPUs (AMD EPYC).", "r²SCAN0 single point with band energies (76 atoms, 4 k-points, bands at 2 k-points): 2.2 min on 32 vCPUs (AMD EPYC).", "Together these used 9.1 vCPU-hours."]}}